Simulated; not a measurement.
{"formula": "FePaSi2O8", "space_group": "I-4m2", "property": "relaxed structure and formation energy", "method": {"name": "r²SCAN+U (U = 2.5 eV on Fe)", "program": "dft", "known_error": "On oxides and halides with a U in our tests, it missed measured formation enthalpies by 0.03 eV per atom and volumes by 1% on average."}, "notes": ["A learned potential took the relaxation's first steps, and DFT finished it. No distortion of lower symmetry was looked for, except any that an order of spins or orbitals brings, so the crystal may be unstable against one.", "The values with spin–orbit coupling rest on a further run, with no atom moved and the spins started along c. All the others leave it out. With Pa to Cm we haven't tested the coupling's effect on the formation energy against measurement, and it can differ much between functionals and between programs.", "The hull is built from a list of measured and predicted phases of these elements, in the same method. Most of those were relaxed by a learned potential and then loosely by DFT, which in a few left the potential's cell as it was.", "The energies of the metals with a U, and of O₂, F₂ and Cl₂, each have a shift that is fitted to measured formation enthalpies.", "A label such as Si1 counts that element's sites, in the structure's order.", "Our list of phases has no other structure of this formula, so none was compared.", "Few compounds of Pa have been made, so a missing competing phase is likelier than usual.", "Protactinium has no stable isotope, so this crystal is radioactive.", "Its gap is called direct or indirect in the zone of the magnetic cell, which is twice as large as the crystal's primitive cell and folds its bands.", "In our tests on oxides, the gap in r²SCAN with a U missed measured ones by 0.5 eV on average, and was about as often too wide as too narrow.", "r²SCAN+U can choose the wrong magnetic order, or give one to a crystal that really has none."], "structure": {"cell": {"a": 6.664, "c": 6.132}, "sites": [["Fe", "2a", 0, 0, 0], ["Pa", "2c", 0, 0.5, 0.25], ["Si", "2b", 0, 0, 0.5], ["Si", "2d", 0, 0.5, 0.75], ["O", "8i", 0.181, 0, 0.6754], ["O", "8i", 0.3108, 0, 0.0784]], "relaxed_in": "r²SCAN+U (U = 2.5 eV on Fe)", "before_relaxation": {"source": "a calculated one from the Alexandria database", "space_group": "I-4m2", "cell": {"a": 6.728, "c": 6.174}, "sites": [["Fe", "2a", 0, 0, 0], ["Pa", "2c", 0, 0.5, 0.25], ["Si", "2b", 0, 0, 0.5], ["Si", "2d", 0, 0.5, 0.75], ["O", "8i", 0.1814, 0, 0.6758], ["O", "8i", 0.3116, 0, 0.0771]]}}, "values": {"formation_energy_eV_per_atom": -2.958, "energy_above_hull_meV_per_atom": 110, "band_gap_eV": 2.28, "gap_is_direct": false, "least_direct_gap_eV": 2.33, "density_g_per_cm3": 5.74, "volume_Å3_per_atom": 11.35, "magnetic_order": "antiferromagnetic", "kind_of_order_is_decided_in_this_method": true, "net_moment_μB_per_formula_unit": 0.0, "formation_energy_with_spin_orbit_eV_per_atom": -2.968, "band_gap_with_spin_orbit_eV": 2.23, "dimensions_of_bonding": 3, "is_polar": false, "nearest_neighbours_Å": {"Si–O": 1.62, "Fe–O": 2.13, "Pa–O": 2.17}, "neighbours": {"Fe": "8 O (4 at 2.13 and 4 at 2.33 Å)", "Pa": "8 O (4 at 2.17 and 4 at 2.38 Å)", "Si1": "4 O at 1.62 Å [SiO₄ tetrahedron, angles 97 to 116°]", "Si2": "4 O at 1.64 Å [SiO₄ tetrahedron, angles 100 to 114°]", "O1": "1 Si at 1.62 Å, 1 Pa at 2.17 Å and 1 Fe at 2.33 Å", "O2": "1 Si at 1.64 Å, 1 Fe at 2.13 Å and 1 Pa at 2.38 Å"}, "shortest_distances_of_other_pairs_Å": {"Fe–Si": 3.07, "Pa–Si": 3.07, "Fe–Pa": 3.67, "Si–Si": 3.67}, "lowest_mixture_of_other_formulas": [{"formula": "SiO2", "space_group": "P3_221", "share_of_atoms": 0.5, "formation_energy_eV_per_atom": -3.12, "structure_is_from": "the Materials Project"}, {"formula": "Pa2O5", "space_group": "R-3m", "share_of_atoms": 0.292, "formation_energy_eV_per_atom": -3.954, "structure_is_from": "our own calculations"}, {"formula": "Fe2O3", "space_group": "R-3c", "share_of_atoms": 0.208, "formation_energy_eV_per_atom": -1.703, "structure_is_from": "the Materials Project"}], "energy_above_that_mixture_meV_per_atom": 110}, "notes_on_the_results": {"notes": ["Through its 8 O, Fe shares edges with 4 Pa and 2 Si, and corners with 4 Si. Through its 8 O, Pa shares edges with 4 Fe and 2 Si, and corners with 4 Si. Through its 4 O, Si1 shares edges with 2 Fe, and corners with 4 Pa. Through its 4 O, Si2 shares edges with 2 Pa, and corners with 4 Fe.", "The formation energy is relative to Fe's fitted energy, tetragonal Pa, diamond Si and O₂'s fitted energy.", "Occupations of the d shells' natural orbitals, out of 1 for each spin, with U = 2.5 eV on Fe: Fe, majority 1.00, 0.99 × 4 and minority 0.19, 0.14 × 3, 0.09."]}, "run_times": {"relaxation_and_ground_state": ["The learned potential PET-OMat, first guess at the structure, which DFT may not use (12 atoms): 13 s on 4 vCPUs (Intel Xeon).", "r²SCAN+U single point, 10 runs: from 5 s (12 atoms, 45 k-points, light settings) to 32 s (12 atoms, 256 k-points, spin-polarised) on 4 vCPUs, summing to 2.6 min.", "r²SCAN+U single point (24 atoms, 128 k-points, spin-polarised): 48 s on 16 vCPUs (Intel Xeon).", "r²SCAN+U relaxation (12 atoms, 4×4×4 k-mesh, spin-polarised, 7 steps): 37 s on 4 vCPUs (AMD EPYC).", "r²SCAN+U single point with band energies, 3 runs (24 atoms, spin-polarised): from 11 s (32 k-points, bands at 11 k-points) to 55 s (128 k-points, bands at 31 k-points) on 16 vCPUs, summing to 1.8 min.", "r²SCAN+U+SOC single point with band energies (24 atoms, 32 k-points, bands at 11 k-points): 2.1 min on 16 vCPUs (Intel Xeon).", "Together these used 89 vCPU-minutes."]}}